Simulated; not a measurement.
{"formula": "NaAg2PSe4", "space_group": "I-42m", "property": "refractive index and optical absorption", "method": {"name": "r²SCAN+rVV10 by independent particles, moved to HSE06's gap, without excitons, local fields, phonons or spin–orbit coupling", "program": "dft", "known_error": "In our tests on 54 crystals with direct gaps over 1.2 eV, it missed the refractive index measured below the gap by 3% on average, while Abbe numbers were about a quarter too high, and absorption near the edge was often only half the measured."}, "notes": ["Local fields, which are strong in a molecule or a molecular ion, would lower the index most along its bonds, and can halve the birefringence.", "The onsets share the error of HSE06's gap. In our tests on 80 compounds of Cu or Ag, HSE06 missed the measured gap by 0.35 eV on average, and was usually too narrow.", "Coordinates of k are in the reciprocal axes of the conventional cell.", "The remaining notes are on the crystal's structure and ground state.", "r²SCAN+rVV10 puts Cu's and Ag's filled d levels too high, so such a compound's gap is typically 0.6 to 1.1 eV too narrow, and can close."], "caution": "Some of these results are doubtful; see the notes after them.", "structure": {"cell": {"a": 6.784, "c": 8.635}, "sites": [["Na", "2a", 0, 0, 0], ["Ag", "4d", 0, 0.5, 0.25], ["P", "2b", 0, 0, 0.5], ["Se", "8i", 0.1939, 0.1939, 0.3598]], "relaxed_in": "r²SCAN+rVV10", "starting_structure": "a calculated one from the Open Quantum Materials Database"}, "values": {"refractive_index_at_long_wavelengths": 2.57, "electronic_permittivity": 6.62, "refractive_index_at_589_nm": 2.87, "refractive_index_at_589_nm_by_polarisation": {"across c": 2.94, "along c": 2.71}, "birefringence_at_long_wavelengths": 0.203, "birefringence_at_589_nm": 0.233, "abbe_number": null, "onset_of_direct_absorption_at_1_per_μm_eV": 2.43, "onset_above_band_gap_eV": 1.03, "onset_of_direct_absorption_at_10_per_μm_eV": 2.63, "direct_absorption_at_589_nm_per_μm": 0.0056, "efficiency_of_an_ideal_solar_cell_0.5_μm_thick_by_direct_absorption_percent": 7.7}, "ground_state": {"method": "r²SCAN+rVV10", "program": "dft", "energy_above_hull_meV_per_atom": 32, "magnetic_order": "none"}, "notes_on_the_results": {"notes": ["Every transition is moved up by 0.62 eV, which makes the least direct gap 1.84 eV, as in HSE06. The band gap in HSE06 is 1.40 eV, and without phonons nothing is absorbed between the two.", "The transition across r²SCAN+rVV10's least direct gap, at the zone-boundary point k = (0, 0, 1), is forbidden or nearly so: its Kane energy 2|p|²/m is under 0.01 eV. The first transition at that point whose mean Kane energy is 1 eV or more lies 1.62 eV higher.", "Direct absorption that is under 1 per μm, but can still matter in a thick piece, begins at the least direct gap of 1.84 eV.", "Some polarisation reaches 1 per μm at 2.32 eV, and at 2.49 eV all of them do, a spread of 0.17 eV. By axis, it is first reached at 2.49 eV across c and 2.32 eV along c.", "Up to 9 eV, the mean ε₂, smoothed by 0.1 eV, has peaks of 9.0 at 4.1 eV, 9.0 at 4.9 eV, 8.4 at 5.4 eV and 7.0 at 8.2 eV.", "Light of 589 nm lies above the direct gap, so the index there is the real part of a complex one, which we haven't tested and which can change fast with the wavelength. The mean index rises by 0.4913 from 656 to 486 nm, for an Abbe number of 3.8, which doesn't count, since the crystal absorbs at or near those wavelengths.", "Sunlight (AM1.5G) offers 32.7 mA/cm² above the band gap of 1.40 eV, of which a film 500 nm thick on a mirror, with no reflection at its front, absorbs 7.8 by direct transitions. With only the radiative loss of a perfect absorber with that gap, a film's efficiency would be 7.7%. With so indirect a gap a real film also absorbs with a phonon's help, as silicon does, and could be far more efficient."]}, "run_times": {"this_property": ["HSE06 single point with band energies (8 atoms, 5×5×5 k-mesh, bands at 4 k-points): 47 s on 16 vCPUs (Intel Xeon).", "r²SCAN+rVV10 single point with independent-particle optics (8 atoms, 192 k-points, 48-point k-mesh for the optics, 95 bands, k·p interpolation between the k-points): 55 s on 4 vCPUs (Intel Xeon).", "r²SCAN+rVV10 single point with independent-particle optics (8 atoms, 192 k-points, 1 k-point for the optics, 13 empty bands): 32 s on 4 vCPUs (Intel Xeon).", "Together these used 18 vCPU-minutes."]}}